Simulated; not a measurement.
{"formula": "Ba8Pd3Cu", "space_group": "R-3m", "property": "Bader charges", "method": {"name": "r²SCAN+rVV10, with Bader's analysis of the density", "program": "our DFT code", "known_error": "In our tests on over 100 crystals, our DFT code's and VASP's mean charges of an element differed by 0.01 e in the median, and by about 0.3 e at most, in perchlorates, where our DFT code's match a calculation with all the electrons."}, "notes": ["A Bader charge is not an oxidation state: in a salt it's usually smaller, and in an alloy it also counts how the atoms share the space.", "Our own script averages the atoms' charges, and gives any maximum of the density on a bond between two like atoms of a non-metal or metalloid to those atoms.", "The remaining notes are on the crystal's structure and ground state.", "r²SCAN+rVV10 can give a metal moments that are too large, or that the real one lacks, and can choose the wrong order."], "caution": "Some of these results are doubtful; see the notes after them.", "structure": {"cell": {"a": 9.217, "c": 21.769}, "sites": [["Ba", "6c", 0, 0, 0.2458], ["Ba", "18h", 0.1636, 0.8364, 0.0879], ["Pd", "9d", 0.5, 0, 0.5], ["Cu", "3b", 0, 0, 0.5]], "relaxed_in": "r²SCAN+rVV10", "starting_structure": "a calculated one from the Alexandria database"}, "values": {"mean_charges_e": null}, "ground_state": {"method": "r²SCAN+rVV10", "program": "our DFT code", "energy_above_hull_meV_per_atom": 27, "magnetic_order": "ferromagnetic", "kind_of_order_is_decided_in_this_method": false}, "notes_on_the_results": {"notes": ["A run for this analysis departs from the ground state's: a moment differs by 0.81 μB. So one of the two isn't converged, or they are in different states. For that reason its figures, which follow, don't count as the crystal's values.", "Bader charges, in e, as each element's mean: Ba +0.79, Pd −1.65 and Cu −1.38.", "The density has maxima away from the nuclei, whose 0.02 electrons per formula unit belong to no atom.", "The atoms' regions have mean volumes, in Å³, of: Ba 45.3, Pd 43.0 and Cu 41.6.", "The remaining notes are on the crystal's structure and ground state.", "The magnetic order is undecided, since no order with opposed spins was tried."]}, "run_times": {"this_property": ["Our DFT code, r²SCAN+rVV10 single point with Bader charges, 2 runs (12 atoms, 6×6×6 k-mesh, spin-polarised): 2.1 to 2.2 min each on 16 vCPUs (AMD EPYC)."]}}